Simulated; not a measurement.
{"kind": "a ferroelectric domain wall in a random alloy", "material": "Zn₀.₇₅₀Cd₀.₂₅₀O", "phase": "wurtzite (P6₃mc), whose non-polar parent has flat hexagonal layers. That phase is assumed, and needn't be the stable one, nor switch in practice", "condition": "on its own relaxed lattice", "wall": "180° wall on (10-10), the zigzag inversion boundary IDB*", "method": "Plane-wave PAW DFT at 0 K, with no applied field and no zero-point energy, in the DFT code, whose builds are named with the runs below. The main method is r²SCAN+rVV10, on whose forces the structures were relaxed. The periodic cell has 216 sites and two walls, and is 26 Å long. It holds one random arrangement (number 1), with the guests spread evenly over the planes, and its lattice is the single domain's, relaxed in the host's shape. The wall's energy is the mean of four walls, from two cells in which the domains have changed places, so that the alloy's local preference for either domain cancels. One wall was then put at four places, 2.9 Å apart, which climbing elastic bands join, with the wall held flat, so that all the rows of atoms in one plane reverse together. A wall that moves row by row meets lower barriers. The learned potential PET-MAD proposed starts and steps. It relaxed 6 shaken copies of each single domain, 11 of each place of the wall and several starting paths for each band, and DFT tried the lowest. A copy of a single domain in which a row had reversed wasn't counted, though in a rich alloy one can be lower. The values in r²SCAN, PBEsol, LDA and HSE06 are single points on the main method's structures, stretched as each one's lattice of the pure host is, which tend to agree better than separate relaxations would. In a rich alloy the pure host's stretch leaves the other methods under stress. The DFT code's energies are on a shifted 2×2×1 k-mesh, at a cutoff of 540 eV (510 in HSE06). Its search for lower electronic states was on for each of those points, which were closed shells, without spin.", "numerical_checks": "One arrangement in a small cell is only a sample. Along one series of AlScN the wall's energy strayed from a smooth trend by up to about 20%. Barriers hold only for the cell that is named, since in AlN eight lone defects' effects on one changed by 100% of their mean size, on average, in a cell of twice the area.", "series": ["The 180° wall on (10-10), the zigzag inversion boundary IDB*, in ZnO alloyed with Cd, in arrangement 1, changing the share of its Zn that is replaced", "The 180° wall on (10-10), the zigzag inversion boundary IDB*, in ZnO with about 25% of its Zn replaced, in arrangement 1, changing the guests"], "lab_check": "No measured barrier or binding energy was found, nor any directly measured wall energy, so those are unchecked. The main method met five of six marks on walls' structure and gap, which were set beforehand. At GaN's (10-10) wall one domain's Ga layers lie 7.5 pm along c from the other's N layers, against a measured 8 ± 1 (7% less), and the wall expands by 4.7 pm, against 0 ± 4, which is the miss (1.7% of the planes' spacing; Labat et al., doi:10.1021/acsnano.5b03857). That plane is lower than (11-20), as is seen. The gap there is unchanged within 0.4%, where luminescence suggests a fall of 0.55% (arXiv:1607.04036). That met its mark only barely, so small changes of a gap shouldn't be trusted. In GaN with 31% Sc, the steps between facing columns are 2% larger for the metals, and 15% smaller for N, than those imaged in a film that its authors modelled at that share (arXiv:2312.08645).", "wall_energy_mJ_per_m2": {"r²SCAN+rVV10": 150, "r²SCAN": 135, "PBEsol": 132, "LDA": 153, "HSE06": 118}, "mean_barrier_of_the_three_steps_in_both_directions_mJ_per_m2": {"r²SCAN+rVV10": 219, "r²SCAN": 214, "PBEsol": 210, "LDA": 233, "HSE06": 213}, "agreement": "The methods agree on the sign of the wall's energy, and span 23% of the largest value. The methods agree on the sign of the mean barrier to one step of the wall, and span 10% of the largest value.", "frame": "The wall lies in the xy plane, with the domain A above it and B below, and a step moves it upwards, so that B grows. From the non-polar parent, A's cations are shifted against its anions towards +x, and B's towards −x, and at a 90° wall both towards +z as well. A row is a line of atoms along x.", "steps": [{"band": 1, "cations_in_the_rows_that_reverse": {"Zn": 9, "Cd": 3}, "barrier_upwards_and_downwards_eV": {"r²SCAN+rVV10": [1.322, 1.625], "r²SCAN": [1.318, 1.607], "PBEsol": [1.295, 1.547], "LDA": [1.398, 1.67], "HSE06": [1.361, 1.61]}}, {"band": 2, "cations_in_the_rows_that_reverse": {"Zn": 9, "Cd": 3}, "barrier_upwards_and_downwards_eV": {"r²SCAN+rVV10": [1.541, 1.476], "r²SCAN": [1.517, 1.453], "PBEsol": [1.475, 1.424], "LDA": [1.599, 1.545], "HSE06": [1.508, 1.449]}}, {"band": 3, "cations_in_the_rows_that_reverse": {"Zn": 9, "Cd": 3}, "barrier_upwards_and_downwards_eV": {"r²SCAN+rVV10": [1.44, 1.255], "r²SCAN": [1.408, 1.231], "PBEsol": [1.369, 1.227], "LDA": [1.489, 1.339], "HSE06": [1.388, 1.233]}}], "in_r²SCAN+rVV10": {"lattice_Å": {"a": 3.32, "c": 5.303}, "shift_between_the_domains_as_a_share_of_the_pure_host's": 0.997, "wall's_area_in_the_cell_Å2": 105.6, "pure_host's_wall_energy_mJ_per_m2": 185, "bonds_and_charges": {"about": "An ion's neighbours are the counter-ions within 1.27 times the mean of its three shortest bonds.", "in_a_single_domain": {"Zn": {"ions_by_number_of_neighbours": {"4": 81}, "shortest_mean_longest_bond_Å": [1.927, 1.974, 2.022], "least_and_most_Bader_charge": [1.28, 1.3]}, "O": {"least_and_most_Bader_charge": [-1.28, -1.23]}, "Cd": {"ions_by_number_of_neighbours": {"4": 27}, "shortest_mean_longest_bond_Å": [2.144, 2.174, 2.23], "least_and_most_Bader_charge": [1.19, 1.23]}}, "within_2.9_Å_of_the_walls": {"Zn": {"ions_by_number_of_neighbours": {"4": 36}, "shortest_mean_longest_bond_Å": [1.921, 1.972, 2.095], "least_and_most_Bader_charge": [1.28, 1.3]}, "O": {"least_and_most_Bader_charge": [-1.29, -1.25]}, "Cd": {"ions_by_number_of_neighbours": {"4": 12}, "shortest_mean_longest_bond_Å": [2.139, 2.182, 2.347], "least_and_most_Bader_charge": [1.21, 1.23]}}}}, "gap_on_the_k-mesh,_which_misses_Γ,_in_a_single_domain_and_with_the_walls_eV": {"r²SCAN+rVV10": [1.56, 1.58], "HSE06": [2.69, 2.71]}, "structure_in_r²SCAN+rVV10": {"about": "The atoms within 2.9 Å of the plane where the domains were joined, in Å.", "cell": [[10.606, 0.0, 0.0], [0.0, 9.96, 0.0], [-0.049, 1.621, 25.975]], "atoms": ["Zn -0.272 6.558 -1.888", "O 3.118 6.777 -1.914", "Zn -0.215 -0.043 -1.978", "O 2.832 -0.048 -1.924", "Zn -0.251 3.456 -1.923", "O 3.159 3.190 -2.029", "Zn 5.093 6.629 -1.908", "O 8.354 6.433 -1.986", "Cd 5.023 0.012 -1.861", "O 8.415 0.129 -2.023", "Zn 5.124 3.303 -1.952", "O 8.373 3.374 -1.969", "Zn 2.304 8.276 -1.016", "O 0.213 8.266 -0.962", "Zn 2.347 1.671 -1.141", "O 0.340 1.697 -1.269", "Cd 2.639 4.938 -0.884", "O 0.349 5.001 -0.880", "Cd 7.903 8.286 -0.971", "O 5.655 8.166 -0.879", "Zn 7.845 1.722 -1.065", "O 5.847 1.793 -0.968", "Zn 7.597 4.907 -1.046", "O 5.542 4.961 -0.985", "Zn 0.376 8.262 1.038", "O 2.385 8.184 0.931", "Cd 0.176 1.675 0.906", "O 2.422 1.803 0.805", "Zn 0.468 5.021 1.095", "O 2.465 4.988 1.274", "Zn 5.699 8.299 1.074", "O 7.692 8.415 1.181", "Zn 5.844 1.683 0.976", "O 7.939 1.668 0.938", "Zn 5.582 4.973 0.999", "O 7.589 4.799 0.904", "Cd 3.030 10.014 1.904", "O -0.243 9.823 2.048", "Zn 3.056 3.250 1.934", "O -0.274 3.481 2.014", "Zn 3.086 6.694 1.984", "O -0.102 6.647 2.004", "Zn 8.368 10.022 1.989", "O 5.232 10.023 1.905", "Zn 8.371 3.331 1.899", "O 5.028 3.265 1.777", "Cd 8.338 6.515 1.944", "O 5.087 6.642 1.941"]}, "run_times": ["r²SCAN+rVV10 relaxation of the unit cell, with starts or steps proposed by the learned potential PET-MAD, and its Berry phases (4 atoms): 22 s on 8 vCPUs (AMD EPYC).", "r²SCAN+rVV10 relaxations and elastic bands of a clean wall in the DFT code, with starts or steps proposed by the learned potential PET-MAD (36 atoms): 310 s on 8 vCPUs (AMD EPYC).", "r²SCAN+rVV10 single points, with a search for lower electronic states (36 atoms): 49 s on 8 vCPUs (AMD EPYC).", "r²SCAN+rVV10 relaxations of the alloy's two single domains, in the DFT code, with starts or steps proposed by the learned potential PET-MAD (216 atoms): 648 s on 16 vCPUs (AMD EPYC 9755).", "r²SCAN+rVV10 relaxations of the alloy with the wall at one place, in the DFT code, with starts or steps proposed by the learned potential PET-MAD, 5 runs (216 atoms): 201 to 296 s each on 16 vCPUs (AMD EPYC).", "r²SCAN+rVV10 elastic bands of one step of the wall, in the DFT code, with starts or steps proposed by the learned potential PET-MAD, 3 runs (216 atoms): 1,741 to 1,884 s each on 16 vCPUs (AMD EPYC, Intel Xeon).", "r²SCAN+rVV10 single points, with a search for lower electronic states (216 atoms): 1,356 s on 16 vCPUs (Intel Xeon).", "r²SCAN relaxation of the unit cell, with starts or steps proposed by the learned potential PET-MAD, and its Berry phases (4 atoms): 23 s on 8 vCPUs (AMD EPYC).", "r²SCAN single points, with a search for lower electronic states (216 atoms): 1,430 s on 16 vCPUs (Intel Xeon).", "PBEsol relaxation of the unit cell, with starts or steps proposed by the learned potential PET-MAD, and its Berry phases (4 atoms): 19 s on 8 vCPUs (AMD EPYC).", "PBEsol single points, with a search for lower electronic states (216 atoms): 538 s on 16 vCPUs (AMD EPYC).", "LDA relaxation of the unit cell, with starts or steps proposed by the learned potential PET-MAD, and its Berry phases (4 atoms): 22 s on 8 vCPUs (AMD EPYC).", "LDA single points, with a search for lower electronic states (216 atoms): 481 s on 16 vCPUs (AMD EPYC).", "HSE06 relaxation of the unit cell, with starts or steps proposed by the learned potential PET-MAD (4 atoms): 25 s on 8 vCPUs (AMD EPYC).", "HSE06 single points, with a search for lower electronic states (216 atoms): 16,066 s on 32 vCPUs (AMD EPYC 9755)."]}